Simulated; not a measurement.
{"formula": "SnTe2", "space_group": "I4/mmm", "property": "optical response and colour of a metal", "method": {"name": "r²SCAN+rVV10", "program": "dft", "known_error": "In our tests on 21 metals, its reflectance near 633 nm missed the measured one by 4 percentage points in the median, but by 19 to 28 in copper, TiN and AuAl₂, and in an earlier test by 38 in VN."}, "notes": ["The spectrum is that of independent particles, without local fields or spin–orbit coupling. The free electrons' damping isn't calculated, but taken as 0.1 eV. The transitions between bands are smeared by 0.1 eV, and their lifetimes, which would smooth peaks and dips, are left out.", "A reflectance is a flat surface's at normal incidence, and the colour is that of its mirror reflection in daylight. They and ε are means over polarisations. The film is free-standing and has that mean ε, and the sunlight is AM1.5G. The sphere is far smaller than the wavelength, and a value for a range is a mean over photon energy.", "Local fields would change ε most for light polarised perpendicular to its layers.", "The lowest plasmon is taken as the first energy at which ε₁ rises through zero with an ε₂ under 2, or under 5 if that zero is sharp. The strongest peak of energy loss can lie far higher. Over 8 eV ε₁ often grazes zero, so the plasmon can be many eV wide, and another zero could have counted. Its energy hasn't been tested against measurement."], "structure": {"cell": {"a": 4.364, "c": 19.792}, "sites": [["Sn", "4e", 0, 0, 0.1633], ["Te", "4c", 0, 0.5, 0], ["Te", "4e", 0, 0, 0.3139]], "relaxed_in": "r²SCAN+rVV10", "starting_structure": "a calculated one from the Alexandria database"}, "values": {"unscreened_plasma_energy_of_free_electrons_eV": 4.59, "least_unscreened_plasma_energy_over_polarisations_eV": 0.68, "polarisation_of_plasmon_and_onset": "across c", "lowest_plasmon_eV": 15.25, "interband_onset_eV": null, "reflectance_percent": {"450 nm": 63, "550 nm": 63, "633 nm": 59, "650 nm": 57}, "permittivity_at_633_nm": {"ε1": -1.3, "ε2": 32}, "interband_ε2": {"0.5 eV": 82, "0.75 eV": 19, "1 eV": 6.9, "1.25 eV": 8.4, "1.5 eV": 11, "2 eV": 31, "3 eV": 14, "5 eV": 4.5}, "plasmonic_quality_−ε1/ε2_at_633_nm": 0.04, "colour_CIELAB": {"L*": 83, "a*": -2, "b*": -1, "C*": 2}, "sunlight_absorbed_by_an_opaque_piece_percent": 41, "daylight_through_a_10_nm_film_percent": 19, "width_of_hyperbolic_range_eV": 0.57, "absorption_of_a_small_sphere_in_water_um2_per_um3": {"400 to 700 nm": 7.9, "700 to 1350 nm": 3.9}, "mean_interband_ε2_from_800_to_2500_nm": 17}, "ground_state": {"method": "r²SCAN+rVV10", "program": "dft", "energy_above_hull_meV_per_atom": 79, "magnetic_order": "none"}, "notes_on_the_results": {"notes": ["The free electrons' plasma energy is 4.59 eV (5.6 across c and 0.7 along c). The plasmon is given for light polarised across c, where the crystal conducts best. That polarisation's ε₁ first rises through zero at 1.42 eV, but with an ε₂ of 13 that is too damped to count as a plasmon. The lowest zero that is sharp, or has little loss, is the plasmon at 15.25 eV. By axis, the lowest plasmons are: none under 8 eV (a zero at 1.42 eV is too damped) across c and 6.66 eV (a zero at 0.54 eV is too damped) along c.", "Up to 8 eV, the mean ε₂ of the transitions between bands has local peaks of 33 at 1.9 eV and 5.1 at 7.0 eV. For light polarised across c, the ε₂ of the transitions between bands is already over 1 at 0.3 eV, the lowest energy that is looked at, so no onset is given. A clear window, in which it stays under 1 just above the plasmon, is looked for only where the plasmon lies under 5 eV.", "At 633 nm, by axis, ε is −10 + 47i across c and 16 + 4.0i along c. Depending on the polarisation, it reflects 70% across c and 37% along c, a contrast of 32 points by the unrounded values.", "Between 0.5 and 5 eV, a small sphere of it in water absorbs with its most prominent peak at 4.92 eV, where its cross-section for each volume is 184 μm² per μm³ and ε is −3.4 + 2.1i for the polarisation that absorbs most. The sphere's plasmon needs ε₁ near −3.5 and a small ε₂.", "From 0.66 eV to 1.23 eV the crystal is hyperbolic: ε₁ is negative for one polarisation and positive for another, and in both larger in size than ε₂. The loss matters least at 0.96 eV, where ε is −49 + 14i across c and 8.8 + 2.5i along c. Its lower end is set by the positive ε₁, and just beyond it ε is 4.4 + 4.5i along c. Its upper end is set by the negative ε₁, and just beyond it ε is −13 + 13i across c.", "The remaining notes are on the crystal's structure and ground state.", "Another structure of this formula, one built by analogy with a form of SnS₂, in space group P6_3mc, lies 36 meV per atom below the crystal."]}, "run_times": {"this_property": ["r²SCAN+rVV10 single point with independent-particle optics (6 atoms, 400 k-points, 200-point k-mesh for the optics, 98 bands, k·p interpolation between the k-points): 69 s on 4 vCPUs (AMD EPYC)."]}}